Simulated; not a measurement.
{"formula": "Ti4CuN2", "space_group": "Cmcm", "property": "plasma frequency and Fermi velocity", "method": {"name": "r²SCAN", "program": "The DFT code and BoltzTraP2 26.3.1", "known_error": "In our tests on 28 metals, its plasma frequencies missed the measured ones by 13% in the median and were mostly too high, most of all in the magnets Fe and FeSn, at 1.7 and 2.6 times the measured."}, "notes": ["BoltzTraP2 interpolated the bands from 564 irreducible k-points. The sums over the Fermi surface are at 300 K, without spin–orbit coupling. The plasma frequency is Drude's, unscreened. All electrons are taken to have one mean free path λ, which isn't calculated. Correlations that make electrons heavier are left out."], "values": {"plasma_frequency_eV": 3.01, "rms_fermi_velocity_1e5_m_per_s": 2.93, "resistivity_times_mean_free_path_1e-16_ohm_m2": 16.6, "lowest_plasma_frequency_eV": 2.56, "highest_plasma_frequency_eV": 3.69, "resistivity_times_mean_free_path_along_best_axis_1e-16_ohm_m2": 11.5, "resistivity_times_mean_free_path_along_worst_axis_1e-16_ohm_m2": 22.3}, "structure": {"cell": {"a": 3.05, "b": 10.241, "c": 10.756}, "sites": [["Ti", "4a", 0, 0, 0], ["Ti", "4c", 0, 0.4213, 0.25], ["Ti", "8f", 0, 0.2602, 0.606], ["Cu", "4c", 0, 0.1137, 0.25], ["N", "8f", 0, 0.3663, 0.0606]], "relaxed_in": "r²SCAN", "starting_structure": "a calculated one from the Alexandria database"}, "ground_state": {"method": "r²SCAN", "program": "dft", "energy_above_hull_meV_per_atom": 0, "magnetic_order": "none"}, "notes_on_the_results": {"notes": ["The plasma frequency is 3.69 eV along a, 2.63 along c and 2.56 along b, with a root mean square of 3.01. On their own k-mesh, these sums have 0.49 states per eV and atom at the Fermi level.", "The resistivity times λ is 11.5 × 10⁻¹⁶ Ω m² along a, 20.7 along c and 22.3 along b, with a harmonic mean of 16.6."]}, "run_times": {"this_property": ["r²SCAN single point with band energies, 5 runs (14 atoms, 324 k-points): from 9 s (bands at 96 k-points) to 25 s (bands at 564 k-points) on 16 vCPUs (AMD EPYC), summing to 80 s.", "BoltzTraP2, band interpolation and Boltzmann transport, 3 runs (14 atoms): from 3 s (7 bands, 96 irreducible k-points) to 3 s (8 bands, 564 irreducible k-points) on 4 vCPUs (AMD EPYC), summing to 9 s.", "Together these used 22 vCPU-minutes."]}}